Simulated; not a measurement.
{"formula": "Ce4N2Se3", "space_group": "C2/c", "property": "magnetic ground state among collinear orders", "method": {"name": "r²SCAN", "program": "dft", "known_error": "On compounds of Ce, Yb and the actinides in our tests, it told rightly whether a magnet has a net moment or is an antiferromagnet in 29 of 41, and gave moments to 30 of 43 that have no magnetic order."}, "notes": ["The moments are spins alone, and a site's is that within a sphere whose radius is about 0.4 of its atom's shortest bond.", "A label such as Ce1 counts that element's sites, in the structure's order.", "The polarisation is averaged over about 0.1 eV.", "r²SCAN leaves the 4f electron of trivalent Ce at the Fermi level, which can make an insulator a metal. A partly filled 4f shell has several states in r²SCAN, and a calculation can end in one that is up to 0.1 eV per atom above the lowest.", "r²SCAN can give a metal moments that are too large, or that the real one lacks, and can choose the wrong order.", "The moment on Ce is the spin alone, without the orbital moment, which opposes the spin and is usually larger."], "caution": "Some of these results are doubtful; see the notes after them.", "structure": {"cell": {"a": 13.172, "b": 10.21, "c": 6.511, "beta": 90.3}, "sites": [["Ce", "8f", 0.1257, 0.1815, 0.0285], ["Ce", "8f", 0.1648, 0.4239, 0.5757], ["N", "8f", 0.2056, 0.3749, 0.9168], ["Se", "4e", 0, 0.4021, 0.25], ["Se", "8f", 0.117, 0.1313, 0.5385]], "relaxed_in": "r²SCAN", "starting_structure": "a calculated one from the Materials Project"}, "values": {"magnetic_order": "ferromagnetic", "kind_of_order_is_decided_in_this_method": false, "net_moment_μB_per_formula_unit": 4.0, "magnetisation_T": 0.21, "site_moments_μB": {"Ce1": 0.92, "Ce2": 0.88, "N": -0.05}, "spin_polarisation_at_fermi_level_percent": 95, "whole_band_gap_of_the_insulating_spin_eV": 2.09, "list_of_orders": [{"order": "parallel spins", "energy_meV_per_magnetic_atom": 0}, {"order": "spins opposed in all of the Ce1–Ce1 pairs at 3.58 Å, none at 4.40 Å, none of the Ce2–Ce2 pairs at 6.05 Å, none of the Ce1–Ce2 pairs at 6.13 Å and all at 6.18 Å", "energy_meV_per_magnetic_atom": 1.3}, {"order": "spins opposed in half of the Ce1–Ce1 pairs at 3.58 Å, half at 4.40 Å, none of the Ce2–Ce2 pairs at 6.05 Å, 1/4 of the Ce1–Ce2 pairs at 6.13 Å and 1/4 at 6.18 Å", "energy_meV_per_magnetic_atom": 1.3}]}, "ground_state": {"method": "r²SCAN", "program": "dft", "energy_above_hull_meV_per_atom": 0}, "notes_on_the_results": {"notes": ["By their coarse meshes of k-points, the list's energies can be several meV off.", "The magnetic order is undecided, since the lowest states are too close to rank with confidence. One of them has a net moment of 1.0 μB per formula unit, and the values are for another. The pairs that Se bridges at over 140° are Ce–Se–Ce at 6.05 to 6.51 Å (158 to 172°).", "This is the lowest state found from 55 collinear starts. The list's distances and energies, per Ce, are from rougher runs with fewer k-points, on the structure relaxed from parallel spins. With the full k-points, and relaxed only where that promised a gain, the best other state (spins opposed in half of the Ce1–Ce1 pairs at 3.58 Å, half at 4.40 Å, half of Ce2–Ce2 at 6.05 Å, half of Ce1–Ce2 at 6.13 Å and half at 6.18 Å) lies 3.2 meV per Ce higher. The list leaves out further states, from +1.9 up.", "It is a half-metal, with its gap in the minority spin.", "The ground state's bands, in r²SCAN, touch or overlap only slightly, and that functional can close a real gap."]}}